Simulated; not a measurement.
{"formula": "BeO", "space_group": "P6_3mc", "property": "a dopant's or impurity's charge states, levels and formation energy", "of": {"defect": "interstitial Ti"}, "series": ["Guests between the atoms in BeO (P6_3mc)", "Ti between the atoms in different crystals"], "results": {"r²SCAN": {"method": {"name": "r²SCAN supercell at one k-point, searched from several starting structures in PBEsol, with more supplied afterwards, corrected for its size, and set against HSE06's band edges, with the energies of the states that are stable or nearly so from a larger supercell of 224 atoms", "program": "VASP 6.6.1 for the supercells and the alignment of the band edges, and our DFT code for the host's permittivities, gap in HSE06 and competing phases, with our own scripts for the search, the relaxations and the size correction", "known_error": "As it's run here, against 10 measured levels of interstitials (all in Si or Ge), this method was 0.08 eV off on average, or 7% of the gap (18% at worst), where guessing mid-gap is 27% off. Any that it didn't find in the gap (2) count as at its edge. That passed our mark. The tests of the method as it's run here weren't blind: the calculation, and our rules for which values count, were refined after results on those cases had been seen, though nothing was fitted to them. Formation energies were checked only for 8 interstitial 3d metals in Si, and were 0.43 eV (16%) from measured ones on average, and mostly too low.", "formation_energies": "They are VASP's, all lowered by 0.22 eV, which is our DFT code's difference from it on single points at a charge of +2, each with its own elements. That is because VASP's PAW files here are lighter."}, "values": {"host_band_gap_in_HSE06_eV": 9.56, "stable_charges": [4, 3, 2, 1, 0, -2, -3, -4], "further_charges_may_be_stable": true, "transition_levels": [{"charges": "+4/+3", "above_valence_band_eV": 3.0, "below_conduction_band_eV": 6.56}, {"charges": "+3/+2", "above_valence_band_eV": 4.27, "below_conduction_band_eV": 5.29}, {"charges": "+2/+1", "above_valence_band_eV": 5.48, "below_conduction_band_eV": 4.08}, {"charges": "+1/0", "above_valence_band_eV": 6.56, "below_conduction_band_eV": 3.0}, {"charges": "0/-2", "above_valence_band_eV": 8.09, "below_conduction_band_eV": 1.47}, {"charges": "-2/-3", "above_valence_band_eV": 8.26, "below_conduction_band_eV": 1.31}, {"charges": "-3/-4", "above_valence_band_eV": 9.16, "below_conduction_band_eV": 0.4}], "formation_energy_with_fermi_level_at_valence_band_top_eV": {"+4": -8.27, "+3": -5.27, "+2": -0.99, "+1": 4.49, "0": 11.05, "-1": 19.18, "-2": 27.24, "-3": 35.5, "-4": 44.66}, "formation_energy_with_fermi_level_in_mid_gap_eV": 8.57, "growth_for_these_energies": {"favours_the_defect": "most", "chemical_potentials_from_elements_at_0_K_eV": {"Ti": -0.18}, "in_equilibrium_with": ["solid Ti₃BeO (structure by analogy)"]}, "unpaired_electrons": {"+4": 0, "+3": 1, "+2": 2, "+1": 1, "0": 2, "-2": 0, "-3": 1, "-4": null}, "capture_of_a_carrier": {"charge_before": 3, "captures": "electron", "zero_phonon_line_eV": 5.29, "relaxation_energy_eV": 1.57, "mean_phonon_energy_meV": null, "huang_rhys_factor": null, "classical_barrier_to_nonradiative_capture_eV": null, "emission_peak_if_radiative_eV": 3.72, "emission_width_at_300_K_eV": null}}, "bader_charges": {"method": "Bader's partition of r²SCAN's density in our DFT code, on VASP's structures and spins, in units of e. They are usually much smaller than formal charges.", "doubt": "For this defect, or for many in silicon, our DFT code warned of the partition, or left some electrons in basins without a nucleus. So all these charges may be far off.", "by_the_cell's_charge": {"+4": {"guest": 2.32, "nearest_neighbours": [{"element": "O", "count": 5, "mean_charge": -1.53, "in_the_perfect_crystal": -1.76}]}, "+3": {"guest": 1.96, "nearest_neighbours": [{"element": "O", "count": 4, "mean_charge": -1.6, "in_the_perfect_crystal": -1.76}]}, "+2": {"guest": 1.51, "nearest_neighbours": [{"element": "Be", "count": 1, "mean_charge": 1.6, "in_the_perfect_crystal": 1.76}, {"element": "O", "count": 5, "mean_charge": -1.67, "in_the_perfect_crystal": -1.76}]}, "+1": {"guest": 1.26, "nearest_neighbours": [{"element": "Be", "count": 1, "mean_charge": 1.18, "in_the_perfect_crystal": 1.76}, {"element": "O", "count": 5, "mean_charge": -1.7, "in_the_perfect_crystal": -1.76}]}, "0": {"guest": 1.28, "nearest_neighbours": [{"element": "Be", "count": 1, "mean_charge": 0.49, "in_the_perfect_crystal": 1.76}, {"element": "O", "count": 5, "mean_charge": -1.73, "in_the_perfect_crystal": -1.76}]}, "−2": {"guest": 0.99, "nearest_neighbours": [{"element": "Be", "count": 3, "mean_charge": 1.52, "in_the_perfect_crystal": 1.76}, {"element": "O", "count": 4, "mean_charge": -1.71, "in_the_perfect_crystal": -1.76}]}, "−3": {"guest": 1.07, "nearest_neighbours": [{"element": "Be", "count": 2, "mean_charge": 1.5, "in_the_perfect_crystal": 1.76}, {"element": "O", "count": 4, "mean_charge": -1.73, "in_the_perfect_crystal": -1.76}]}, "−4": {"guest": 0.9, "nearest_neighbours": [{"element": "Be", "count": 2, "mean_charge": 1.45, "in_the_perfect_crystal": 1.76}, {"element": "O", "count": 3, "mean_charge": -1.74, "in_the_perfect_crystal": -1.76}]}}}, "second_code": {"method": "Our DFT code repeated the stable states in r²SCAN as single points on VASP's structures and spins, with its own PAW files and its own energies of the elements. It then searched each for a lower electronic state, with the spin free and the atoms held. The structures, the band edges, any change in a larger supercell and any hydrogen-like estimate are taken from the first calculation, so those aren't checked.", "levels_above_valence_band": {"(+4/+3)": {"VASP_eV": 3.0, "dft_eV": 2.99, "difference_as_percent_of_the_gap": -0.1}, "(+3/+2)": {"VASP_eV": 4.27, "dft_eV": 4.29, "difference_as_percent_of_the_gap": 0.2}, "(+2/+1)": {"VASP_eV": 5.48, "dft_eV": 5.48, "difference_as_percent_of_the_gap": 0.0}, "(+1/0)": {"VASP_eV": 6.56, "dft_eV": 6.56, "difference_as_percent_of_the_gap": 0.0}, "(0/−2)": {"VASP_eV": 8.09, "dft_eV": 8.08, "difference_as_percent_of_the_gap": -0.2}, "(−2/−3)": {"VASP_eV": 8.26, "dft_eV": 8.25, "difference_as_percent_of_the_gap": -0.1}, "(−3/−4)": {"VASP_eV": 9.16, "dft_eV": 9.11, "difference_as_percent_of_the_gap": -0.5}}, "formation_energy_from_the_elements_in_mid_gap": {"VASP_eV": 8.61, "dft_eV": 8.39, "difference_as_percent": -2.5}, "search_by_charge": {"+4": "It found no state more than 0.05 eV lower.", "+3": "It found no state more than 0.05 eV lower.", "+2": "It found no state more than 0.05 eV lower.", "+1": "It found no state more than 0.05 eV lower.", "0": "It found no state more than 0.05 eV lower.", "−2": "It found no state more than 0.05 eV lower.", "−3": "It found no state more than 0.05 eV lower.", "−4": "It found no state more than 0.05 eV lower."}}, "g0w0": {"method": "Our DFT code ran G₀W₀ from r²SCAN, without spin–orbit coupling, on the host's own cell, with a k-mesh of 5×5×3, and on the defect's closed shells, with the supercell's 104 sites and one k-point. A closed shell's quasiparticle gives the level with the atoms held, and our own code corrects that for the cell's size, taking its charge as a point. VASP's energy of the relaxation that follows is added where an electron leaves, and subtracted where one arrives. A level that takes several electrons at once is the mean of its steps. These levels weren't converged in the cell's size or checked against measurements, and a d or f level can depend strongly on the functional from which G₀W₀ starts.", "host's_gap_eV": 11.27, "levels": {"(+4/+3)": {"r²SCAN's_level_as_percent_of_HSE06's_gap": 31, "G₀W₀'s_level_above_its_valence_band_eV": 3.44, "as_percent_of_its_gap": 31, "steps": [{"from_charge": 4, "to_charge": 3, "G₀W₀'s_level_with_the_atoms_held_eV": 4.41, "r²SCAN's_relaxation_energy_eV": 1.1, "change_in_a_larger_supercell_eV": 0.14}]}, "(−2/−3)": {"r²SCAN's_level_as_percent_of_HSE06's_gap": 86, "G₀W₀'s_level_above_its_valence_band_eV": 9.25, "as_percent_of_its_gap": 82, "steps": [{"from_charge": -2, "to_charge": -3, "G₀W₀'s_level_with_the_atoms_held_eV": 11.54, "r²SCAN's_relaxation_energy_eV": 2.3, "change_in_a_larger_supercell_eV": 0.01}]}}}}, "HSE06": {"method": {"name": "HSE06 supercell at one k-point, with the atoms relaxed from where r²SCAN left them after a search in PBEsol, and also from where the other hybrid did, and from the structures that were supplied afterwards, and corrected for its size, with r²SCAN's changes of energy in a larger supercell of 224 atoms", "program": "Our DFT code, after the semilocal runs in VASP 6.6.1, with our own scripts for the search, the relaxations and the size correction", "known_error": "As it's run here, against 9 measured levels of interstitials (all in Si or Ge), this method was 0.13 eV off on average, or 12% of the gap (28% at worst), where guessing mid-gap is 26% off. Any that it didn't find in the gap (2) count as at its edge. That missed our pass mark, since it lacked over a fifth of the levels. It gave no value for 1 more. The tests of the method as it's run here weren't blind: the calculation, and our rules for which values count, were refined after results on those cases had been seen, though nothing was fitted to them."}, "values": {"host_band_gap_eV": 9.56, "stable_charges": [4, 3, 2, 1, 0, -3, -4], "further_charges_may_be_stable": true, "transition_levels": [{"charges": "+4/+3", "above_valence_band_eV": 2.55, "below_conduction_band_eV": 7.01}, {"charges": "+3/+2", "above_valence_band_eV": 4.32, "below_conduction_band_eV": 5.24}, {"charges": "+2/+1", "above_valence_band_eV": 5.36, "below_conduction_band_eV": 4.21}, {"charges": "+1/0", "above_valence_band_eV": 6.37, "below_conduction_band_eV": 3.2}, {"charges": "0/-3", "above_valence_band_eV": 7.99, "below_conduction_band_eV": 1.57}, {"charges": "-3/-4", "above_valence_band_eV": 8.97, "below_conduction_band_eV": 0.6}], "capture_of_a_carrier": {"charge_before": 3, "captures": "electron", "zero_phonon_line_eV": 5.24, "relaxation_energy_eV": 1.37, "mean_phonon_energy_meV": null, "huang_rhys_factor": null, "classical_barrier_to_nonradiative_capture_eV": null, "emission_peak_if_radiative_eV": 3.87, "emission_width_at_300_K_eV": null}}}, "DD-RSH-CAM": {"method": {"name": "DD-RSH-CAM supercell at one k-point, with the atoms relaxed from where r²SCAN left them after a search in PBEsol, and also from where the other hybrid did, and from the structures that were supplied afterwards, and corrected for its size, with r²SCAN's changes of energy in a larger supercell of 224 atoms", "program": "Our DFT code, after the semilocal runs in VASP 6.6.1, with our own scripts for the search, the relaxations and the size correction", "known_error": "As it's run here, against 9 measured levels of interstitials (all in Si or Ge), this method was 0.23 eV off on average, or 20% of the gap (54% at worst), and mostly too high, where guessing mid-gap is 26% off. Any that it didn't find in the gap (2) count as at its edge. That missed our pass mark, since it lacked over a fifth of the levels. It gave no value for 1 more. The tests of the method as it's run here weren't blind: the calculation, and our rules for which values count, were refined after results on those cases had been seen, though nothing was fitted to them."}, "values": {"host_band_gap_eV": 11.66, "stable_charges": [4, 3, 2, 1, 0, -3, -4], "further_charges_may_be_stable": true, "transition_levels": [{"charges": "+4/+3", "above_valence_band_eV": 3.61, "below_conduction_band_eV": 8.06}, {"charges": "+3/+2", "above_valence_band_eV": 5.82, "below_conduction_band_eV": 5.85}, {"charges": "+2/+1", "above_valence_band_eV": 6.94, "below_conduction_band_eV": 4.72}, {"charges": "+1/0", "above_valence_band_eV": 7.66, "below_conduction_band_eV": 4.0}, {"charges": "0/-3", "above_valence_band_eV": 9.5, "below_conduction_band_eV": 2.16}, {"charges": "-3/-4", "above_valence_band_eV": 10.35, "below_conduction_band_eV": 1.31}], "capture_of_a_carrier": {"charge_before": 3, "captures": "electron", "zero_phonon_line_eV": 5.85, "relaxation_energy_eV": 1.27, "mean_phonon_energy_meV": null, "huang_rhys_factor": null, "classical_barrier_to_nonradiative_capture_eV": null, "emission_peak_if_radiative_eV": 4.58, "emission_width_at_300_K_eV": null}}}}, "agreement": "The functionals r²SCAN, HSE06 and DD-RSH-CAM agree that this defect can turn positive (a donor level) or negative (an acceptor level), but not on its charges: in r²SCAN it is stable at a charge of +4, +3, +2, +1, 0, −2, −3 and −4; in HSE06 and DD-RSH-CAM at +4, +3, +2, +1, 0, −3 and −4. A level counts here however deep it is, and needn't dope the crystal. Further charges may be stable in each. Of the levels that can be compared, (−3/−4) differs most: r²SCAN, HSE06 and DD-RSH-CAM put it 96%, 94% and 89% of the way up their gaps, and differ by 7% of the gap. These results aren't independent: they share the structures that were supplied, the hybrids otherwise start from r²SCAN's structures and spins, or from each other's, and try no other charge, and r²SCAN takes HSE06's band edges.", "formation_energy_from_the_elements_in_mid_gap": {"about": "The guest comes from its element at 0 K, and any atom that it replaces returns to its own, so no compound limits their chemical potentials. The Fermi level is in the middle of HSE06's gap, and each method has its own lowest charge there. The elements have r²SCAN's structures and magnetic orders in each method, but for weak moments and moves worth under 0.05 eV, and any change that r²SCAN found in a larger supercell is added in each. Unless it's noted otherwise, the r²SCAN and rev-vdW-DF2 values are VASP's, shifted by our DFT code's difference from it on single points in r²SCAN. The HSE06 value comes from the same code and supercells as its levels, with no dispersion forces. The rev-vdW-DF2 value comes from single points in VASP on r²SCAN's structures and spins, at each charge within 0.5 eV of the lowest in r²SCAN. HSE06's and rev-vdW-DF2's formation energies haven't been checked against measurements. HSE06's value rests on elemental Ti, and a hybrid is poorly suited to a metal with partly filled d bands. The shift of VASP's values is 0.22 eV downwards.", "r²SCAN": {"program": "VASP, shifted towards our DFT code", "charge": 2, "energy_eV": 8.39}, "HSE06": {"program": "our DFT code", "charge": 2, "energy_eV": 8.05, "by_charge_with_fermi_level_at_valence_band_top_eV": {"+4": -8.39, "+3": -5.84, "+2": -1.52, "+1": 3.84, "0": 10.21, "−3": 34.18, "−4": 43.14}}, "rev-vdW-DF2": {"program": "VASP, shifted towards our DFT code", "charge": 2, "energy_eV": 8.92}, "agreement": {"on_the_sign": "they agree", "spread_eV": 0.87, "spread_as_percent_of_the_mean_size": 10}}, "explaining_quantities": {"about": "These are for the first supercell, and the charges that came out stable, except those whose energy is only an estimate. Each functional relaxes from the last one's structure, and stops once it's predicted to gain under 8 meV more (16 in r²SCAN, after its first step), so distances may be a few hundredths of an Å off its own minimum, or still the last one's. One k-point can split bonds that should be equal, by as much as 6% for a soft centre in a narrow gap, and so a splitting of that size doesn't show a real distortion. A guest's move off its site may be false too. Orbitals are Kohn–Sham ones at the supercell's one k-point, which misses the band edges, and count from that functional's own valence-band top with no correction for the cell's charge, so they aren't transition levels. The nearest atoms needn't all be bonded.", "host_band_edges_on_r²SCAN's_structure_with_the_mean_potentials_aligned": {"r²SCAN": {"valence_band_top_eV": 0.0, "conduction_band_bottom_eV": 8.57}, "HSE06": {"valence_band_top_eV": -0.89, "conduction_band_bottom_eV": 8.67}}, "host_static_permittivity_in_r²SCAN_principal_values": [6.7, 6.7, 7.5], "r²SCAN": {"moments_and_shares": "within VASP's atomic spheres", "by_charge": {"+4": {"nearest_atoms_Å": {"O": [1.8, 1.82, 1.82, 1.89, 2.15]}, "largest_move_of_a_host_atom_Å": 3.21, "the_cell's_moment_μB": 0, "highest_filled_orbital": {"eV": -0.3, "percent_on_the_guest": 0}, "lowest_empty_orbital": {"eV": 3.64, "percent_on_the_guest": 86}}, "+3": {"nearest_atoms_Å": {"O": [1.84, 1.86, 1.9, 1.99]}, "largest_move_of_a_host_atom_Å": 3.25, "the_cell's_moment_μB": 1, "moment_on_the_guest_μB": 0.88, "highest_filled_orbital": {"eV": 3.91, "percent_on_the_guest": 88}, "lowest_empty_orbital": {"eV": 4.8, "percent_on_the_guest": 89}}, "+2": {"nearest_atoms_Å": {"O": [1.88, 1.92, 1.93, 2.18, 2.2], "Be": [2.25]}, "largest_move_of_a_host_atom_Å": 1.97, "the_cell's_moment_μB": 2, "moment_on_the_guest_μB": 1.41, "highest_filled_orbital": {"eV": 4.44, "percent_on_the_guest": 89}, "lowest_empty_orbital": {"eV": 5.82, "percent_on_the_guest": 78}}, "+1": {"nearest_atoms_Å": {"O": [1.93, 1.94, 1.95, 2.21, 2.23], "Be": [2.15]}, "largest_move_of_a_host_atom_Å": 1.95, "the_cell's_moment_μB": 1, "moment_on_the_guest_μB": 1.03, "highest_filled_orbital": {"eV": 5.29, "percent_on_the_guest": 88}, "lowest_empty_orbital": {"eV": 6.48, "percent_on_the_guest": 72}}, "0": {"nearest_atoms_Å": {"O": [1.98, 1.98, 2.0, 2.18, 2.34], "Be": [2.15]}, "largest_move_of_a_host_atom_Å": 2.02, "the_cell's_moment_μB": 2, "moment_on_the_guest_μB": 1.55, "highest_filled_orbital": {"eV": 5.83, "percent_on_the_guest": 86}, "lowest_empty_orbital": {"eV": 7.61, "percent_on_the_guest": 82}}, "-2": {"nearest_atoms_Å": {"O": [1.95, 2.01, 2.03, 2.15], "Be": [2.01, 2.29, 2.3, 2.39, 2.4]}, "largest_move_of_a_host_atom_Å": 2.38, "the_cell's_moment_μB": 0, "highest_filled_orbital": {"eV": 6.19, "percent_on_the_guest": 61}, "lowest_empty_orbital": {"eV": 7.81, "percent_on_the_guest": 78}}, "-3": {"nearest_atoms_Å": {"Be": [1.97, 2.36, 2.4], "O": [2.0, 2.01, 2.11, 2.37]}, "largest_move_of_a_host_atom_Å": 2.34, "the_cell's_moment_μB": 1, "moment_on_the_guest_μB": 0.89, "highest_filled_orbital": {"eV": 5.75, "percent_on_the_guest": 88}, "lowest_empty_orbital": {"eV": 7.07, "percent_on_the_guest": 82}}, "-4": {"is_settled": false, "nearest_atoms_Å": {"Be": [1.93, 2.35, 2.41], "O": [2.06, 2.09, 2.15]}, "largest_move_of_a_host_atom_Å": 2.39, "the_cell's_moment_μB": 2, "moment_on_the_guest_μB": 1.44, "highest_filled_orbital": {"eV": 6.29, "percent_on_the_guest": 80}, "lowest_empty_orbital": {"eV": 7.77, "percent_on_the_guest": 66}}}}, "HSE06": {"moments_and_shares": "Hirshfeld's and Voronoi's, in our DFT code", "by_charge": {"+4": {"nearest_atoms_Å": {"O": [1.79, 1.8, 1.81, 1.88, 2.13]}, "largest_move_of_a_host_atom_Å": 3.2, "the_cell's_moment_μB": 0, "highest_filled_orbital": {"eV": -0.31, "percent_on_the_guest": 0}, "lowest_empty_orbital": {"eV": 5.14, "percent_on_the_guest": 76}}, "+3": {"nearest_atoms_Å": {"O": [1.84, 1.86, 1.89, 1.98]}, "largest_move_of_a_host_atom_Å": 3.25, "the_cell's_moment_μB": 1, "moment_on_the_guest_μB": 0.84, "highest_filled_orbital": {"eV": 3.35, "percent_on_the_guest": 77}, "lowest_empty_orbital": {"eV": 6.47, "percent_on_the_guest": 76}}, "+2": {"nearest_atoms_Å": {"O": [1.88, 1.92, 1.92, 2.17, 2.19], "Be": [2.25]}, "largest_move_of_a_host_atom_Å": 1.97, "the_cell's_moment_μB": 2, "moment_on_the_guest_μB": 1.36, "highest_filled_orbital": {"eV": 4.14, "percent_on_the_guest": 77}, "lowest_empty_orbital": {"eV": 7.26, "percent_on_the_guest": 37}}, "+1": {"nearest_atoms_Å": {"O": [1.93, 1.93, 1.95, 2.21, 2.24], "Be": [2.15]}, "largest_move_of_a_host_atom_Å": 1.95, "the_cell's_moment_μB": 1, "moment_on_the_guest_μB": 0.97, "highest_filled_orbital": {"eV": 5.15, "percent_on_the_guest": 27}, "lowest_empty_orbital": {"eV": 7.88, "percent_on_the_guest": 50}}, "0": {"nearest_atoms_Å": {"O": [1.96, 1.97, 1.99, 2.17, 2.34], "Be": [2.17]}, "largest_move_of_a_host_atom_Å": 2.03, "the_cell's_moment_μB": 2, "moment_on_the_guest_μB": 1.48, "highest_filled_orbital": {"eV": 5.81, "percent_on_the_guest": 62}, "lowest_empty_orbital": {"eV": 9.11, "percent_on_the_guest": 56}}, "-3": {"nearest_atoms_Å": {"Be": [1.98, 2.38, 2.39], "O": [1.99, 2.0, 2.1, 2.38]}, "largest_move_of_a_host_atom_Å": 2.34, "the_cell's_moment_μB": 1, "moment_on_the_guest_μB": 0.84, "highest_filled_orbital": {"eV": 5.57, "percent_on_the_guest": 72}, "lowest_empty_orbital": {"eV": 8.5, "percent_on_the_guest": 61}}, "-4": {"nearest_atoms_Å": {"Be": [1.95, 2.37, 2.41], "O": [2.05, 2.06, 2.14, 2.41]}, "largest_move_of_a_host_atom_Å": 2.37, "the_cell's_moment_μB": 2, "moment_on_the_guest_μB": 1.42, "highest_filled_orbital": {"eV": 6.36, "percent_on_the_guest": 64}, "lowest_empty_orbital": {"eV": 9.02, "percent_on_the_guest": 37}}}}, "DD-RSH-CAM": {"moments_and_shares": "Hirshfeld's and Voronoi's, in our DFT code", "by_charge": {"+4": {"nearest_atoms_Å": {"O": [1.78, 1.79, 1.8, 1.88, 2.11]}, "largest_move_of_a_host_atom_Å": 3.18, "the_cell's_moment_μB": 0, "highest_filled_orbital": {"eV": -0.34, "percent_on_the_guest": 0}, "lowest_empty_orbital": {"eV": 7.79, "percent_on_the_guest": 75}}, "+3": {"nearest_atoms_Å": {"O": [1.84, 1.85, 1.89, 1.98]}, "largest_move_of_a_host_atom_Å": 3.23, "the_cell's_moment_μB": 1, "moment_on_the_guest_μB": 0.86, "highest_filled_orbital": {"eV": 2.65, "percent_on_the_guest": 77}, "lowest_empty_orbital": {"eV": 9.23, "percent_on_the_guest": 73}}, "+2": {"nearest_atoms_Å": {"O": [1.9, 1.92, 1.92, 2.17, 2.19], "Be": [2.25]}, "largest_move_of_a_host_atom_Å": 1.98, "the_cell's_moment_μB": 2, "moment_on_the_guest_μB": 1.42, "highest_filled_orbital": {"eV": 4.24, "percent_on_the_guest": 54}, "lowest_empty_orbital": {"eV": 9.79, "percent_on_the_guest": 29}}, "+1": {"nearest_atoms_Å": {"O": [1.93, 1.94, 1.96, 2.21, 2.26], "Be": [2.16]}, "largest_move_of_a_host_atom_Å": 1.96, "the_cell's_moment_μB": 1, "moment_on_the_guest_μB": 1.18, "highest_filled_orbital": {"eV": 5.68, "percent_on_the_guest": 20}, "lowest_empty_orbital": {"eV": 10.34, "percent_on_the_guest": 36}}, "0": {"nearest_atoms_Å": {"O": [1.97, 1.98, 2.0, 2.15, 2.37], "Be": [2.19]}, "largest_move_of_a_host_atom_Å": 2.07, "the_cell's_moment_μB": 2, "moment_on_the_guest_μB": 1.55, "highest_filled_orbital": {"eV": 5.78, "percent_on_the_guest": 48}, "lowest_empty_orbital": {"eV": 11.7, "percent_on_the_guest": 48}}, "-3": {"nearest_atoms_Å": {"Be": [1.98, 2.37, 2.41], "O": [1.99, 1.99, 2.12, 2.37]}, "largest_move_of_a_host_atom_Å": 2.33, "the_cell's_moment_μB": 1, "moment_on_the_guest_μB": 0.91, "highest_filled_orbital": {"eV": 6.11, "percent_on_the_guest": 19}, "lowest_empty_orbital": {"eV": 11.05, "percent_on_the_guest": 55}}, "-4": {"nearest_atoms_Å": {"Be": [1.95, 2.39, 2.41], "O": [2.04, 2.06, 2.14, 2.44]}, "largest_move_of_a_host_atom_Å": 2.35, "the_cell's_moment_μB": 2, "moment_on_the_guest_μB": 1.5, "highest_filled_orbital": {"eV": 6.46, "percent_on_the_guest": 62}, "lowest_empty_orbital": {"eV": 11.52, "percent_on_the_guest": 29}}}}}, "structure": {"host": {"relaxed_in": "r²SCAN", "relaxed_by": "our DFT code", "cell": {"a": 2.691, "c": 4.371}, "sites": [["Be", "2b", "1/3", "2/3", 0], ["O", "2b", "1/3", "2/3", 0.3777]], "starting_structure": "a measured one from the Crystallography Open Database"}, "defect_in_r²SCAN": {"supercell_vectors_Å": [[6.727, 6.991, 0.0], [-2.691, 9.321, 0.0], [4.036, 2.33, 8.741]], "the_16_nearest_atoms_from_the_guest_by_charge_Å": {"+4": [["O", -0.01, 1.78, -0.3], ["O", -1.56, -0.89, -0.3], ["O", 1.57, -0.91, -0.17], ["O", 0.0, 0.0, 1.89], ["O", -0.05, 0.02, -2.15], ["Be", -0.02, 1.65, -2.03], ["Be", -1.46, -0.81, -2.03], ["Be", 1.4, 2.43, 0.29], ["Be", -2.82, 0.02, 0.29], ["Be", -1.41, -2.44, 0.29], ["Be", -1.43, 2.44, 0.29], ["Be", 2.82, 0.05, 0.37], ["Be", 1.34, -2.49, 0.38], ["Be", -1.39, -0.8, 2.47], ["Be", -0.02, 1.61, 2.47], ["Be", 1.38, -0.82, 2.49]], "+3": [["O", -1.54, -0.95, -0.33], ["O", 0.07, 1.82, -0.34], ["O", 1.65, -0.93, -0.14], ["O", 0.06, -0.01, 1.99], ["O", -0.01, 0.02, -2.35], ["Be", -1.42, -0.85, -2.0], ["Be", 0.05, 1.68, -1.99], ["Be", -2.74, -0.02, 0.3], ["Be", -1.33, 2.42, 0.29], ["Be", -1.37, -2.45, 0.31], ["Be", 1.45, 2.42, 0.3], ["Be", 1.38, -2.45, 0.41], ["Be", 2.84, 0.04, 0.41], ["Be", -1.31, -0.8, 2.48], ["Be", 0.05, 1.56, 2.48], ["Be", 1.4, -0.8, 2.5]], "+2": [["O", 0.01, 1.87, -0.2], ["O", -1.64, -0.96, -0.26], ["O", 1.64, -0.97, -0.25], ["O", 0.0, -0.07, 2.18], ["O", 0.01, -0.02, -2.2], ["Be", 0.0, -1.54, 1.65], ["Be", 0.0, 1.69, -1.85], ["Be", -1.47, -0.85, -1.88], ["Be", 1.48, -0.86, -1.88], ["Be", -1.37, 2.41, 0.4], ["Be", 1.4, 2.4, 0.41], ["Be", -2.79, -0.02, 0.39], ["Be", 2.8, -0.05, 0.39], ["Be", 1.45, -2.44, 0.27], ["Be", -1.46, -2.44, 0.27], ["Be", 0.01, 1.58, 2.61]], "+1": [["O", 1.58, -1.05, -0.35], ["O", -0.13, 1.9, -0.36], ["O", -1.69, -0.96, -0.18], ["Be", 1.22, 0.71, 1.62], ["O", -0.05, -0.02, 2.21], ["O", -0.06, -0.03, -2.23], ["Be", -1.52, -0.87, -1.82], ["Be", 1.39, -0.91, -1.92], ["Be", -0.1, 1.67, -1.92], ["Be", 1.28, 2.3, 0.27], ["Be", 2.64, -0.05, 0.27], ["Be", 1.33, -2.45, 0.35], ["Be", -1.47, 2.4, 0.35], ["Be", -1.48, -2.42, 0.4], ["Be", -2.85, -0.04, 0.39], ["Be", -1.45, -0.82, 2.59]], "0": [["O", -0.21, 1.91, -0.47], ["O", 1.57, -1.12, -0.46], ["O", -1.72, -0.96, -0.33], ["Be", 1.28, 0.77, 1.55], ["O", -0.02, 0.0, 2.18], ["O", -0.08, -0.04, -2.34], ["Be", 1.29, 2.11, 0.07], ["Be", 2.49, 0.05, 0.11], ["Be", 1.36, -0.9, -1.99], ["Be", -0.11, 1.63, -1.99], ["Be", -1.52, -0.86, -1.91], ["Be", 1.33, -2.47, 0.26], ["Be", -1.48, 2.4, 0.26], ["Be", -1.49, -2.39, 0.28], ["Be", -2.86, -0.05, 0.28], ["Be", -1.43, -0.8, 2.51]], "-2": [["O", -0.66, -0.35, 1.8], ["O", -0.25, 1.71, -1.03], ["Be", 1.43, 0.82, 1.15], ["O", 1.37, -1.08, -1.03], ["O", -1.69, -0.97, -0.91], ["Be", 0.83, -0.9, 1.94], ["Be", -0.34, 1.18, 1.95], ["Be", 2.37, 0.02, -0.31], ["Be", 1.23, 2.03, -0.32], ["Be", -1.53, 2.27, -0.34], ["Be", 1.2, -2.48, -0.34], ["Be", -1.57, -2.44, -0.33], ["Be", -2.92, -0.13, -0.34], ["Be", -0.19, 1.48, -2.54], ["Be", -1.89, -1.06, 2.03], ["O", -1.52, 2.18, 1.33]], "-3": [["Be", -1.62, -1.08, -0.3], ["O", 1.82, -0.79, -0.24], ["O", 0.29, 1.97, -0.25], ["O", 0.25, 0.14, 2.09], ["Be", -1.05, -0.62, -2.02], ["O", 0.35, 0.19, -2.34], ["Be", -1.15, -0.7, 1.99], ["Be", 1.69, -0.69, -1.84], ["Be", 0.27, 1.8, -1.87], ["Be", -2.54, 0.37, 0.49], ["Be", -0.87, -2.45, 0.65], ["Be", -1.08, 2.53, 0.36], ["Be", 1.64, -2.27, 0.37], ["Be", 2.95, 0.13, 0.38], ["Be", 0.25, 1.68, 2.51], ["Be", 1.55, -0.68, 2.53]], "-4, not settled": [["Be", -1.58, -1.06, -0.35], ["O", 1.94, -0.67, -0.21], ["O", 0.36, 2.05, -0.23], ["O", 0.29, 0.24, 2.11], ["Be", -1.06, -0.45, -2.05], ["Be", -1.12, -0.59, 2.05], ["O", 0.38, 0.32, -2.37], ["Be", -2.47, 0.43, 0.46], ["Be", 1.73, -0.56, -1.8], ["Be", -0.83, -2.35, 0.72], ["Be", 0.3, 1.89, -1.84], ["Be", 0.06, -2.23, -1.43], ["Be", 1.68, -2.14, 0.41], ["Be", -1.02, 2.57, 0.36], ["Be", 1.58, -0.58, 2.54], ["Be", 3.01, 0.25, 0.4]]}}}, "notes": {"on all the methods": ["Charges from +4 to −4 were calculated, in a supercell of 104 atoms whose images lie 9.7 Å apart. There, at one mean-value k-point, away from Γ, VASP relaxed 157 defect structures with PBEsol, and then, with r²SCAN, the best at each charge that the defect held. A relaxation stops, often at its first step in the second functional, once it is predicted to gain under 4 meV more in the first or 8 meV in the second (16 after its first step), and that gain is counted. One that runs out of steps may have up to 50 meV left. The size correction (after Kumagai and Oba) uses a static permittivity of 6.7 to 7.5 by axis. Of the structures in PBEsol, 96 began from random places, at charges of +4, +3, +2, +1, 0, −1, −2 and −3, and one of these came to no usable end. Where PBEsol left other forms near the best there, the lowest few were relaxed in r²SCAN too. Last, seven in PBEsol began from the best structure of a nearby charge, which led to a lower state at a charge of −2. That stage, with its finds carried to nearby charges, lowered the first supercell's own state by 0.07 eV at +3, 0.32 eV at +2, 0.41 eV at +1, 1.83 eV at 0, 0.69 eV at −1, 0.28 eV at −2, 1.22 eV at −3 and 3.89 eV at −4. Afterwards the best structure was relaxed again in r²SCAN with another net moment: 1 μB at +1. Such starting structures were picked by the spins that a hybrid or a second code had found in a first pass, by close d orbitals, or by the next charge's new spin. That gave a lower state, in the first supercell by 0.29 eV at +1 (from 3 to 1 μB). After all that, four more structures were supplied, since other runs of ours suggested a lower state or a further stable charge. At +4 and +3 there were two that we had reached by relaxations, at this charge or others, from a structure that a separate search of ours by DFT had found for the same defect in another supercell. At −1 and −2 there were two that we had reached by relaxations, at this charge or others, from a structure that our searches by DFT had found for another guest in this crystal. Each was relaxed in r²SCAN in the first supercell and, if it was sound there, in the larger one, which decides. That lowered r²SCAN's own state by 1.11 eV at +4, 0.49 eV at +3, 0.17 eV at −1 and 0.16 eV at −2. Each form that we had reached so was also tried in PBEsol at any nearby charge where it seemed promising, and only the best were supplied.", "But for what was supplied, only its likeliest places and some random ones were calculated, so a lower one may have been missed.", "A guest that takes a host atom's site, and leaves that atom between the others, can count as this defect too, but the search often misses such forms. The values aren't compared with those of the two as separate defects, which may cost less.", "At a charge of −2 the larger supercell changed the energy by far more than is usual, so the two cells may have relaxed to different structures, and the energies and levels there are less sure.", "Only the nearest neighbours are listed, so longer bonds may be left out.", "Every value leaves out spin–orbit coupling, which in r²SCAN hardly changes the host's gap.", "The host was relaxed with its symmetry kept. On a coarser k-mesh that both codes took, VASP's gap with the supercell's PAW files differs from our DFT code's in HSE06 by +0.000 eV (+0.0%), and in DD-RSH-CAM by −0.006 eV (−0.1%).", "DD-RSH-CAM's share of exact exchange comes from the electronic permittivity in r²SCAN, and wasn't made self-consistent. Fitted to the screening in the random-phase approximation on r²SCAN's bands, its inverse range is 1.55 Å⁻¹.", "The search can still miss a lower structure. In 91 settled defects of a random sample, twelve further random starting structures at each charge that they held lowered the least energy at some Fermi level by over 0.1 eV in 11, in r²SCAN's first supercell. The median of those falls was 0.4 eV (17% of the gap), and the largest 1.9 eV. Counting unstable charges too, 27 of 424 states fell by over 0.1 eV. This record's values include no such further random structures.", "At a charge of +3, +2, +1 and −2, the search's last stage replaced its earlier state, for a gain of under 0.5 eV. That earlier state could still be the lower in a larger supercell or a hybrid.", "To scale any error here, 0.1 eV is 1% of this crystal's gap in HSE06. The tests and other runs of ours that the methods' notes cite mostly used earlier builds of the programs."], "on r²SCAN": ["Aligned by the mean electrostatic potential, HSE06's valence-band top lies 0.89 eV below r²SCAN's, and its conduction-band bottom 0.10 eV above r²SCAN's, whose gap is 8.57 eV with the supercell's settings. Unless it is said below, a deep level stays put while those edges move, so its depth changes by that edge's shift.", "With r²SCAN, VASP also relaxed the states that are stable or nearly so in a larger supercell, of 224 atoms whose images lie 12.5 Å apart, and corrected them likewise. That changed their energies by −0.19 eV at +4, −0.05 eV at +3, −0.03 eV at +2, −0.09 eV at +1, −0.20 eV at 0, −0.45 eV at −1, −0.64 eV at −2, −0.63 eV at −3 and −0.70 eV at −4. The results include those changes, while the structures and the relaxation that follows a capture are the first cell's. Any other charge takes the change of the nearest one that was repeated. Counting from the valence-band top, the first cell alone gave (+4/+3) at 2.86 eV; (+3/+2) at 4.26 eV; (+2/+1) at 5.54 eV; (+1/0) at 6.67 eV; (0/−3) at 8.29 eV; (−3/−4) at 9.23 eV. A still larger cell might move (+4/+3), (+1/0) and (0/−2) by up to as much again, either way.", "The level (0/−2) takes more than one electron at once, but there the charge −1 lies 0.03 eV higher, so near that a negative U isn't shown.", "At a charge of +4, it has 5 O at 1.80 to 2.15 Å, and one Be atom has moved 3.2 Å away from it. At a charge of +3, with one unpaired electron and 94% of the atoms' spin on one Ti, it has 4 O at 1.84 to 1.99 Å, and one Be atom has moved 3.2 Å away from it. At a charge of +2, with two unpaired electrons and 82% of the atoms' spin on one Ti, it has 5 O at 1.88 to 2.20 Å and 1 Be at 2.25 Å, and one Be atom has moved 2.0 Å away from it. At a charge of +1, with one unpaired electron and 85% of the atoms' spin on one Ti, it has 5 O at 1.93 to 2.23 Å and 1 Be at 2.15 Å, and one Be atom has moved 1.9 Å away from it. At a charge of 0, with two unpaired electrons and 91% of the atoms' spin on one Ti, it has 5 O at 1.98 to 2.34 Å and 1 Be at 2.15 Å, and one Be atom has moved 2.0 Å away from it.", "From its element at 0 K, whatever else that would form, it costs 0.18 eV less.", "At a charge of +3 the defect can capture an electron from the conduction-band bottom, which frees 5.29 eV. The atoms then rearrange, by 9.1 amu^½ Å in mass-weighted distance, and give 1.57 eV to phonons, so the emission peaks at 3.72 eV. Of that relaxation, 0.29 eV is the correction for the cell's size, mostly for the ions' polarisation beyond it. The motion and its forces are only those within the cell. An atom moves by 1.5 Å or more, even to the nearest copy of the final structure. Any error in HSE06's gap passes into these energies. So this capture's relaxation may include a step from one well to another, which one pair of parabolas doesn't describe, and no phonon energy, Huang–Rhys factor, barrier or width is given. This isn't the light of a transition within Ti's own d or f shells, which wasn't calculated. In our tests of an earlier version of this method in GaN, emission peaks were 0.15 to 0.9 eV too low, or 4 to 26% of its gap.", "Where Ti has a partly filled d or f shell, its levels are less sure, since r²SCAN misplaces such a shell. The spin isn't settled, since in the first supercell, with no unpaired electrons the charge of −4 lies only about 0.11 eV higher than with two. The study stops at a charge of −4, though the defect may have room for more electrons. So a level may be missing, and the formation energy too high where the Fermi level is high.", "O₂ is taken as no richer than at 1000 K and 1 bar, and all else is at 0 K. With the Fermi level less than 2.07 eV above the valence-band top its energy is below zero, so it would form until it had pushed the Fermi level back.", "The size correction reaches 4.9 eV in the first supercell, so the energy at a charge of +4, +3, −3 and −4 is less sure. Its structure at a charge of −2, −3 and −4 isn't described here, and may differ by bonds that are broken or made. HSE06 often makes so wide a gap too narrow, by a few tenths of an eV or, in the widest, by over 2 eV, so levels may lie further from one edge or both than is given, and one just inside the true gap may be missed. The edges' error also passes into the formation energies of charged states, and of those with a shallow or localised carrier.", "The chemical potentials rest on energies at 0 K in r²SCAN, by our DFT code, of the elements, the host and any competing phases, each relaxed within its symmetry and searched for lower magnetic states in small cells. Those phases were picked from lists of known and predicted crystals by earlier calculations and learned potentials' estimates, so one may have been missed. Unmeasured cells that seem to be only the host with a little of the guest weren't counted.", "The potentials depend on a compound of which our lists have no measured structure. If it isn't really so stable, the defect would usually cost less.", "At a charge of +4, +3, +2, +1, 0, −2, −3 and −4 it has in effect taken one Be's site in the first supercell, so the atom without a site is the host's."], "on HSE06": ["Our DFT code then relaxed the perfect cell and 18 of the defect's structures in HSE06, on the same lattice. The perfect cell's atoms hardly moved. The valence-band top and the gap of 9.56 eV are HSE06's by our DFT code for the crystal's own cell, whose atoms were relaxed likewise, but on a k-mesh and with its symmetry kept. That hardly changed the gap.", "At each structure's end our DFT code searched for a lower electronic state, with the net spin free. The atoms were held in that search, so it can miss a state that is lower only once they have moved. For the states that count it found none more than 0.03 eV lower.", "At a charge of +3 the defect was also relaxed from the structure and spin that it has in DD-RSH-CAM, which gave no clearly lower state that it holds tightly. Last, this hybrid relaxed the defect straight from each supplied structure. At +4, +3, −1 and −2 that gave the state that counts, whose gain on relaxing is from there.", "With r²SCAN, VASP also relaxed the states that are stable or nearly so in a larger supercell, of 224 atoms whose images lie 12.5 Å apart, and corrected them likewise. That changed their energies by −0.19 eV at +4, −0.05 eV at +3, −0.03 eV at +2, −0.09 eV at +1, −0.20 eV at 0, −0.45 eV at −1, −0.64 eV at −2, −0.63 eV at −3 and −0.70 eV at −4. HSE06 wasn't run in that cell, and its energies at those charges are given the same changes. A still larger cell might move a level by up to as much again, either way. Any other charge takes the change of the nearest one that was repeated.", "As the Fermi level rises through the gap, the defect's charge goes from +4 to +3, then +2, then +1, then 0, then −3, then −4. (+4/+3) lies 2.55 eV above the valence-band top and 7.01 eV below the conduction-band bottom. (+3/+2) lies 4.32 eV above the valence-band top and 5.24 eV below the conduction-band bottom. (+2/+1) lies 5.36 eV above the valence-band top and 4.21 eV below the conduction-band bottom. (+1/0) lies 6.37 eV above the valence-band top and 3.20 eV below the conduction-band bottom. (0/−3) lies 7.99 eV above the valence-band top and 1.57 eV below the conduction-band bottom. It takes more than one electron at once (negative U), and there the charge −1 lies 0.14 eV higher and −2 lies 0.05 eV higher. (−3/−4) lies 8.97 eV above the valence-band top and 0.60 eV below the conduction-band bottom.", "Counting from the valence-band top, the study from r²SCAN's energies, in the same gap, has (+4/+3) at 3.00 eV; (+3/+2) at 4.27 eV; (+2/+1) at 5.48 eV; (+1/0) at 6.56 eV; (0/−2) at 8.09 eV; (−2/−3) at 8.26 eV; (−3/−4) at 9.17 eV.", "At a charge of +4, it has 5 O at 1.79 to 2.13 Å, and one Be atom has moved 3.2 Å away from it. At a charge of +3, with one unpaired electron and 84% of the atoms' spin on one Ti, it has 4 O at 1.84 to 1.98 Å, and one Be atom has moved 3.2 Å away from it. At a charge of +2, with two unpaired electrons and 68% of the atoms' spin on one Ti, it has 5 O at 1.88 to 2.19 Å and 1 Be at 2.25 Å, and one Be atom has moved 2.0 Å away from it. At a charge of +1, with one unpaired electron and 73% of the atoms' spin on one Ti, it has 5 O at 1.93 to 2.24 Å and 1 Be at 2.15 Å, and one Be atom has moved 2.0 Å away from it. At a charge of 0, with two unpaired electrons and 74% of the atoms' spin on one Ti, it has 5 O at 1.96 to 2.34 Å and 1 Be at 2.17 Å, and one Be atom has moved 2.0 Å away from it.", "At a charge of −2 it can rearrange, but the best such structure that was found misses being stable by 0.05 eV where it comes nearest: it has 4 O at 1.95 to 2.15 Å and 4 Be at 2.02 to 2.38 Å, and one Be atom has moved 2.4 Å away from it.", "The defect's own relaxation in HSE06 gained 0.01 eV at +4, 0.01 eV at +3, 0.01 eV at +2, 0.01 eV at +1, 0.01 eV at 0, 0.01 eV at −1, 0.01 eV at −2, 0.02 eV at −3 and 0.03 eV at −4.", "At a charge of +3 the defect can capture an electron from the conduction-band bottom, which frees 5.24 eV. The atoms then rearrange, by 9.1 amu^½ Å in mass-weighted distance, and give 1.37 eV to phonons, so the emission peaks at 3.87 eV. Of that relaxation, 0.26 eV is the correction for the cell's size, mostly for the ions' polarisation beyond it. The motion and its forces are only those within the cell. An atom moves by 1.5 Å or more, even to the nearest copy of the final structure. Any error in HSE06's gap passes into these energies. So this capture's relaxation may include a step from one well to another, which one pair of parabolas doesn't describe, and no phonon energy, Huang–Rhys factor, barrier or width is given. This isn't the light of a transition within Ti's own d or f shells, which wasn't calculated. This hybrid's light, as it's calculated here, wasn't checked against measurement.", "Where Ti has a partly filled d or f shell, its levels are less sure, since its starting structures and spins come mostly from semilocal functionals, and a hybrid too can misplace such a shell. The study stops at a charge of −4, though the defect may have room for more electrons. So a level may be missing where the Fermi level is high.", "HSE06 often makes so wide a gap too narrow, by a few tenths of an eV or, in the widest, by over 2 eV, so levels may lie further from one edge or both than is given, and one just inside the true gap may be missed.", "At a charge of +4, +3, +2, +1, 0, −3 and −4 it has in effect taken one Be's site in the first supercell, so the atom without a site is the host's."], "on DD-RSH-CAM": ["Our DFT code then relaxed the perfect cell and 18 of the defect's structures in DD-RSH-CAM, on the same lattice. The perfect cell's atoms hardly moved. The valence-band top and the gap of 11.66 eV are DD-RSH-CAM's by our DFT code for the crystal's own cell, whose atoms were relaxed likewise, but on a k-mesh and with its symmetry kept. That narrowed the gap by 0.01 eV. DD-RSH-CAM's share of exact exchange falls from 100% at short range to 34% at long range, which is the inverse of the crystal's electronic permittivity, and is half way between at 0.3 Å.", "At each structure's end our DFT code searched for a lower electronic state, with the net spin free. The atoms were held in that search, so it can miss a state that is lower only once they have moved. For the states that count it found none more than 0.03 eV lower.", "At a charge of +3 the defect was also relaxed from the structure and spin that it has in HSE06, which gave no clearly lower state that it holds tightly. Last, this hybrid relaxed the defect straight from each supplied structure. At +4, +3, −1 and −2 that gave the state that counts, whose gain on relaxing is from there.", "With r²SCAN, VASP also relaxed the states that are stable or nearly so in a larger supercell, of 224 atoms whose images lie 12.5 Å apart, and corrected them likewise. That changed their energies by −0.19 eV at +4, −0.05 eV at +3, −0.03 eV at +2, −0.09 eV at +1, −0.20 eV at 0, −0.45 eV at −1, −0.64 eV at −2, −0.63 eV at −3 and −0.70 eV at −4. DD-RSH-CAM wasn't run in that cell, and its energies at those charges are given the same changes. A still larger cell might move a level by up to as much again, either way. Any other charge takes the change of the nearest one that was repeated.", "As the Fermi level rises through the gap, the defect's charge goes from +4 to +3, then +2, then +1, then 0, then −3, then −4. (+4/+3) lies 3.61 eV above the valence-band top and 8.06 eV below the conduction-band bottom. (+3/+2) lies 5.82 eV above the valence-band top and 5.85 eV below the conduction-band bottom. (+2/+1) lies 6.94 eV above the valence-band top and 4.72 eV below the conduction-band bottom. (+1/0) lies 7.66 eV above the valence-band top and 4.00 eV below the conduction-band bottom. (0/−3) lies 9.50 eV above the valence-band top and 2.16 eV below the conduction-band bottom. It takes more than one electron at once (negative U), and there the charge −1 lies 0.32 eV higher and −2 lies 0.51 eV higher. (−3/−4) lies 10.35 eV above the valence-band top and 1.31 eV below the conduction-band bottom.", "Counting from the valence-band top, the study from r²SCAN's energies, in HSE06's gap of 9.6 eV, has (+4/+3) at 3.00 eV; (+3/+2) at 4.27 eV; (+2/+1) at 5.48 eV; (+1/0) at 6.56 eV; (0/−2) at 8.09 eV; (−2/−3) at 8.26 eV; (−3/−4) at 9.17 eV. That puts (+4/+3) 6.56 eV, (+3/+2) 5.29 eV, (+2/+1) 4.08 eV, (+1/0) 3.00 eV, (0/−2) 1.47 eV, (−2/−3) 1.31 eV and (−3/−4) 0.40 eV below HSE06's conduction-band bottom.", "At a charge of +4, it has 5 O at 1.78 to 2.11 Å, and one Be atom has moved 3.2 Å away from it. At a charge of +3, with one unpaired electron and 86% of the atoms' spin on one Ti, it has 4 O at 1.84 to 1.98 Å, and one Be atom has moved 3.2 Å away from it. At a charge of +2, with two unpaired electrons and 71% of the atoms' spin on one Ti, it has 5 O at 1.90 to 2.19 Å and 1 Be at 2.25 Å, and one Be atom has moved 2.0 Å away from it. At a charge of +1, with one unpaired electron and 70% of the atoms' spin on one Ti, it has 5 O at 1.93 to 2.26 Å and 1 Be at 2.16 Å, and one Be atom has moved 2.0 Å away from it. At a charge of 0, with two unpaired electrons and 77% of the atoms' spin on one Ti, it has 5 O at 1.97 to 2.37 Å and 1 Be at 2.19 Å, and one Be atom has moved 2.1 Å away from it.", "At a charge of −2 it can rearrange, but the best such structure that was found misses being stable by 0.51 eV where it comes nearest: it has 4 O at 1.94 to 2.15 Å and 3 Be at 2.03 to 2.30 Å, and one Be atom has moved 2.4 Å away from it.", "The defect's own relaxation in DD-RSH-CAM gained 0.05 eV at +4, 0.03 eV at +3, 0.02 eV at +2, 0.04 eV at +1, 0.07 eV at 0, 0.11 eV at −1, 0.05 eV at −2, 0.06 eV at −3 and 0.10 eV at −4.", "At a charge of +3 the defect can capture an electron from the conduction-band bottom, which frees 5.85 eV. The atoms then rearrange, by 9.1 amu^½ Å in mass-weighted distance, and give 1.27 eV to phonons, so the emission peaks at 4.58 eV. Of that relaxation, 0.27 eV is the correction for the cell's size, mostly for the ions' polarisation beyond it. The motion and its forces are only those within the cell. An atom moves by 1.5 Å or more, even to the nearest copy of the final structure. Any error in DD-RSH-CAM's gap passes into these energies. So this capture's relaxation may include a step from one well to another, which one pair of parabolas doesn't describe, and no phonon energy, Huang–Rhys factor, barrier or width is given. This isn't the light of a transition within Ti's own d or f shells, which wasn't calculated. This hybrid's light, as it's calculated here, wasn't checked against measurement.", "Where Ti has a partly filled d or f shell, its levels are less sure, since its starting structures and spins come mostly from semilocal functionals, and a hybrid too can misplace such a shell. The study stops at a charge of −4, though the defect may have room for more electrons. So a level may be missing where the Fermi level is high.", "In our tests on oxides of Zn, Cd or main-group metals, DD-RSH-CAM's gap was usually wider than the measured one, in nine of them by 0.7 eV on average. So this gap may be too wide, and levels may lie nearer one edge or both than is given.", "At a charge of +4, +3, +2, +1, 0, −3 and −4 it has in effect taken one Be's site in the first supercell, so the atom without a site is the host's."]}, "run_times": ["HSE06 single point, with a search for lower states, in our DFT code (104 atoms): 123 s on 8 vCPUs (AMD EPYC).", "HSE06 relaxation, with a search for lower states, in our DFT code, 15 runs (104 to 105 atoms): 61 to 3,111 s each on 8 vCPUs (AMD EPYC, Intel Xeon).", "HSE06 band edges of the host in our DFT code, 2 runs (4 atoms): 5 to 6 s each on 16 vCPUs (AMD EPYC).", "HSE06 relaxation of the host's own cell in our DFT code (4 atoms): 7 s on 8 vCPUs (AMD EPYC).", "DD-RSH-CAM single point, with a search for lower states, in our DFT code (104 atoms): 230 s on 8 vCPUs (AMD EPYC).", "DD-RSH-CAM relaxation, with a search for lower states, in our DFT code, 15 runs (104 to 105 atoms): 119 to 4,520 s each on 8 vCPUs (AMD EPYC, Intel Xeon).", "DD-RSH-CAM band edges of the host in our DFT code (4 atoms): 6 s on 16 vCPUs (AMD EPYC).", "DD-RSH-CAM relaxation of the host's own cell in our DFT code (4 atoms): 14 s on 8 vCPUs (AMD EPYC).", "DD-RSH-CAM band edges of the host in our DFT code (4 atoms): 28 s on 8 vCPUs (Intel Xeon).", "HSE06 relaxation, with a search for lower states, in our DFT code, 5 runs (105 atoms): 13 to 27 s each on one H100.", "HSE06 single point, with a search for lower states, in our DFT code (105 atoms): 23 s on one H100.", "DD-RSH-CAM relaxation, with a search for lower states, in our DFT code, 5 runs (105 atoms): 33 to 60 s each on one H100.", "DD-RSH-CAM single point, with a search for lower states, in our DFT code (105 atoms): 31 s on one H100.", "HSE06 single point of a reference in our DFT code (2 atoms): 37 s on 8 vCPUs (AMD EPYC).", "r²SCAN single point, with a search for lower states, in our DFT code, 9 runs (104 to 105 atoms): 49 to 162 s each on 8 vCPUs (AMD EPYC, AMD EPYC 9755, Intel Xeon).", "r²SCAN single point of a reference in our DFT code (2 atoms): 6 s on 8 vCPUs (AMD EPYC).", "G₀W₀ of the host in our DFT code (4 atoms): 12 s on 16 vCPUs (Intel Xeon).", "G₀W₀ of a doped supercell in our DFT code, 2 runs (105 atoms): 50 to 74 s each on 16 vCPUs (AMD EPYC 9755)."]}